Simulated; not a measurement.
{"formula": "ZrCoRhSn", "space_group": "F-43m", "property": "magnetocrystalline anisotropy and orbital moments", "method": {"name": "r²SCAN with spin–orbit coupling, by second variation with a local stand-in for r²SCAN's exchange–correlation kernel in the spins' response", "program": "dft", "known_error": "We haven't tested its orbital moments against measurements."}, "notes": ["Orbital moments are means over a site's atoms, within atomic spheres, in second variation, and positive where parallel to the atom's spin.", "The finest k-mesh has 512 points, with 49 empty bands and a smearing of 0.1 eV.", "The remaining notes are on the crystal's structure and ground state.", "r²SCAN puts the magnetic metals Cr, Fe and Co too low in energy beside many of their compounds, so one that has been made can seem unstable, most of all where that element is among its competing phases.", "r²SCAN can give a metal moments that are too large, or that the real one lacks, and can choose the wrong order."], "structure": {"cell": {"a": 6.411}, "sites": [["Zr", "4a", 0, 0, 0], ["Co", "4c", 0.25, 0.25, 0.25], ["Rh", "4d", 0.75, 0.75, 0.75], ["Sn", "4b", 0.5, 0.5, 0.5]], "relaxed_in": "r²SCAN", "starting_structure": "a calculated one from the Open Quantum Materials Database"}, "values": {"anisotropy_constant_MJ_per_m3": null, "spin_magnetisation_T": 0.35, "orbital_moments_μB": {"spins along a": {"Zr": -0.003, "Co": 0.053, "Rh": 0.019}}}, "ground_state": {"method": "r²SCAN", "program": "dft", "energy_above_hull_meV_per_atom": 6, "magnetic_order": "ferromagnetic"}, "notes_on_the_results": {"notes": ["Spin–orbit coupling is added to the collinear state by second variation. In r²SCAN the spin moments within atomic spheres are Co 1.68, Rh 0.39, Sn 0.03 μB.", "The crystal and its order are cubic, so to second order in the coupling no direction is favoured. The fourth-order constant that is left isn't calculated. In a metal it is usually some hundredths of a MJ/m³, but can be much more where an atom has a large orbital moment."]}, "run_times": {"this_property": ["r²SCAN single point with force-theorem magnetic anisotropy (4 atoms, 8×8×8 k-mesh, spin-polarised): 14 s on 4 vCPUs (AMD EPYC)."]}}